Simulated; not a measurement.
{"formula": "C22H32N8O10PtS4", "space_group": "P-1", "property": "orbital make-up of the electronic states", "method": {"name": "r²SCAN+rVV10, with Löwdin's projections of the states", "program": "our DFT code", "known_error": "In our tests on 61 crystals, our DFT code and VASP agreed within 0.05 eV on a centre and 1 point on a share nine times in ten, but another choice of orbitals often changes a share by 10 to 60% of itself, and typically moves a centre by 0.1 eV, or by 0.3 for an early metal's d and 0.7 for a metal's p."}, "notes": ["Our DFT code projects the states on free atoms' orbitals, made orthogonal by Löwdin's method, and our own script averages over energy, so counts and shares are approximate.", "A shell's centre is the mean energy of the middle 80% of its filled states, over all its element's atoms, and its marks are the means around their 10% and 90% points. Its count includes its share of the bonds, so a formally empty shell has one too.", "Energies are from the valence-band top, and states are counted down to −12 eV. A shell may have gaps between its marks, so its centre is a mean and needn't be a level. Weight in a distant band can pull a mark far out, and the centre too.", "The shares of the highest filled and the lowest empty state are means over any states that are degenerate with them. Those within 0.3 eV can differ, since a flatter band nearby can outweigh that state.", "The rest of the states lies in shells that aren't named, such as most elements' outer s, or in no orbital, as between the atoms. Most metals' empty p shells aren't projected on, so their neighbours' counts and shares take in part of that weight.", "These states are calculated without spin–orbit coupling, which would split Pt 5d.", "The remaining notes are on the crystal's structure and ground state.", "With spin–orbit coupling a gap in r²SCAN+rVV10 is usually too narrow, so it needn't be nearer the real one than the gap without."], "caution": "Some of these results are doubtful; see the notes after them.", "values": {"filled_shells": {"N 2p": {"electrons_per_atom": 3.3, "centre_eV": -7.06, "lower_mark_eV": -11.5, "upper_mark_eV": -2.8}, "H 1s": {"electrons_per_atom": 0.6, "centre_eV": -7.24, "lower_mark_eV": -10.7, "upper_mark_eV": -4.6}, "Pt 5d": {"electrons_per_atom": 8.8, "centre_eV": -2.29, "lower_mark_eV": -5.4, "upper_mark_eV": -0.4}, "C 2p": {"electrons_per_atom": 2.5, "centre_eV": -6.22, "lower_mark_eV": -10.1, "upper_mark_eV": -2.0}, "O 2p": {"electrons_per_atom": 4.8, "centre_eV": -4.48, "lower_mark_eV": -8.3, "upper_mark_eV": -1.7}, "S 3p": {"electrons_per_atom": 4.3, "centre_eV": -3.07, "lower_mark_eV": -6.8, "upper_mark_eV": -0.3}}, "shares_within_0.3_eV_of_the_valence_band_top_percent": {"S 3p": 48, "Pt 5d": 27, "C 2p": 13, "N 2p": 7, "O 2p": 2, "H 1s": 1, "the rest": 2}, "shares_within_0.3_eV_of_the_conduction_band_bottom_percent": {"C 2p": 49, "O 2p": 46, "S 3p": 1, "H 1s": 1, "the rest": 3}, "shares_of_the_highest_filled_state_percent": {"S 3p": 51, "Pt 5d": 34, "C 2p": 7, "O 2p": 3, "N 2p": 3, "the rest": 2}, "shares_of_the_lowest_empty_state_percent": {"C 2p": 50, "O 2p": 45, "H 1s": 1, "the rest": 3}}, "structure": {"cell": {"a": 8.844, "b": 9, "c": 10.162, "alpha": 71.55, "beta": 89.83, "gamma": 75.12}, "sites": [["N", "2i", 0.0924, 0.1316, 0.6], ["N", "2i", 0.1804, 0.8726, 0.6443], ["N", "2i", 0.3695, 0.8036, 0.9331], ["N", "2i", 0.474, 0.994, 0.8189], ["H", "2i", 0.0759, 0.3668, 0.5977], ["H", "2i", 0.0847, 0.6558, 0.4919], ["H", "2i", 0.062, 0.7257, 0.3056], ["H", "2i", 0.1974, 0.7508, 0.6931], ["H", "2i", 0.2494, 0.2087, 0.4493], ["H", "2i", 0.2722, 0.4803, 0.3224], ["H", "2i", 0.2976, 0.7415, 0.9934], ["H", "2i", 0.3085, 0.5243, 0.6928], ["H", "2i", 0.3244, 0.1566, 0.2391], ["H", "2i", 0.3358, 0.5108, 0.5413], ["H", "2i", 0.3618, 0.8708, 0.5055], ["H", "2i", 0.3767, 0.8607, 0.2583], ["H", "2i", 0.4453, 0.4336, 0.3859], ["H", "2i", 0.4303, 0.2143, 0.6532], ["H", "2i", 0.4613, 0.2277, 0.8212], ["H", "2i", 0.461, 0.3993, 0.0972], ["Pt", "1a", 0, 0, 0], ["C", "2i", 0.0061, 0.4713, 0.1518], ["C", "2i", 0.0013, 0.7101, 0.4001], ["C", "2i", 0.0733, 0.9869, 0.6793], ["C", "2i", 0.1262, 0.5349, 0.0686], ["C", "2i", 0.1305, 0.5424, 0.9221], ["C", "2i", 0.2135, 0.1069, 0.5173], ["C", "2i", 0.2688, 0.9433, 0.5454], ["C", "2i", 0.3505, 0.9654, 0.8925], ["C", "2i", 0.4316, 0.1514, 0.1882], ["C", "2i", 0.4985, 0.1538, 0.7542], ["C", "2i", 0.4975, 0.2701, 0.1172], ["O", "2i", 0.0166, 0.4345, 0.2797], ["O", "2i", 0.2249, 0.5801, 0.1228], ["O", "2i", 0.2487, 0.5629, 0.8599], ["O", "2i", 0.3393, 0.4245, 0.4092], ["O", "2i", 0.36, 0.5613, 0.6086], ["S", "2i", 0.0618, 0.0517, 0.2013], ["S", "2i", 0.2032, 0.1153, 0.92]], "relaxed_in": "r²SCAN+rVV10", "starting_structure": "a measured one from the Crystallography Open Database"}, "ground_state": {"method": "r²SCAN+rVV10", "program": "our DFT code", "energy_above_hull_meV_per_atom": 202, "magnetic_order": "none"}, "notes_on_the_results": {"notes": ["What a shell has below the lowest energy that is counted, as in the 2s bands of N, O and F, is left out, so its count can be short. That limit may run through a band here, so the marks and centres of N 2p, H 1s and C 2p may depend on it.", "The remaining notes are on the crystal's structure and ground state.", "The ground state's band edges weren't searched for again with spin–orbit coupling, so its gap with that may be too wide.", "In our tests on crystals of molecules, so narrow a gap in r²SCAN+rVV10 was typically 25 to 40% narrower than HSE06's."]}, "run_times": {"this_property": ["Our DFT code, r²SCAN+rVV10 single point with density of states (77 atoms, 3×3×3 k-mesh, 294-point k-mesh for the density of states): 4.3 min on 16 vCPUs (Intel Xeon)."]}}